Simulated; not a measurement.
{"formula": "Ca2LaNi8Pt", "space_group": "R-3m", "property": "electric field gradients and quadrupole couplings", "method": {"name": "r²SCAN", "program": "our DFT code", "known_error": "These runs use our DFT code's usual PAW data, as the ground state did."}, "notes": ["The gradients are for atoms at rest. Vzz is the tensor's principal value of largest size. A coupling is the size of eQVzz/h, for the isotope's tabulated quadrupole moment Q (Stone, IAEA, INDC(NDS)-0833, 2021). A site's number counts its element's sites in the structure's order.", "Spin–orbit coupling is left out, which can move the gradients at and beside Pt. In our tests it moved some heavy elements' by next to nothing, and Bi's in Bi₂Se₃ by over half.", "We haven't compared a gradient at Pt with measurement, so the known error doesn't cover it.", "The gradients are those of the magnetic state, whose order, uneven filling of the orbitals or slight distortion can give a site a gradient or an asymmetry that the structure's symmetry forbids. Where it makes a site's atoms differ, the largest is given. An NQR line leaves out the hyperfine field of that order, which would split it."], "caution": "Some of these results are doubtful; see the notes after them.", "values": {"sites": {"Ca": {"Vzz_1e21_V_per_m2": 0.88, "asymmetry": 0.0, "isotope": "43Ca", "quadrupole_coupling_size_MHz": 0.864, "highest_NQR_line_MHz": 0.185}, "La": {"Vzz_1e21_V_per_m2": 9.51, "asymmetry": 0.0, "isotope": "139La", "quadrupole_coupling_size_MHz": 47.4, "highest_NQR_line_MHz": 10.1}, "Ni1": {"Vzz_1e21_V_per_m2": -0.77, "asymmetry": 0.0, "isotope": "61Ni", "quadrupole_coupling_size_MHz": 3.01, "highest_NQR_line_MHz": 1.5}, "Ni2": {"Vzz_1e21_V_per_m2": -1.73, "asymmetry": 0.95, "isotope": "61Ni", "quadrupole_coupling_size_MHz": 6.77, "highest_NQR_line_MHz": 3.86}, "Pt": {"Vzz_1e21_V_per_m2": -31.0, "asymmetry": 0.0, "Vzz_axis": "along c"}}}, "structure": {"cell": {"a": 5.006, "c": 24.791}, "sites": [["Ca", "6c", 0, 0, 0.1408], ["La", "3a", 0, 0, 0], ["Ni", "6c", 0, 0, 0.3326], ["Ni", "18h", 0.1663, 0.8337, 0.2544], ["Pt", "3b", 0, 0, 0.5]], "relaxed_in": "r²SCAN", "starting_structure": "a calculated one from the Open Quantum Materials Database"}, "ground_state": {"method": "r²SCAN", "program": "our DFT code", "energy_above_hull_meV_per_atom": 7, "magnetic_order": "ferromagnetic", "kind_of_order_is_decided_in_this_method": false}, "notes_on_the_results": {"notes": ["By Löwdin's projections in our DFT code, Pt's d orbitals hold 9.10 electrons, and dxy + dx²−y² − (dxz + dyz)/2 − dz² is +0.12, with z along the axis of Vzz. These counts move charge from anions to cations, so they compare only between sites with like neighbours, and to about 0.03 electron. A positive imbalance makes Vzz more positive, but uneven p orbitals, which aren't counted, often outweigh it.", "The gradient at Pt is what is left of large parts that cancel.", "The gradient at Ni1 and Ni2 is less sure than the known error says. In our repeats of gradients over 0.3 × 10²¹ V/m² that passed our other checks, our DFT code's and VASP's sizes differed by over a quarter at 17 of 48 sites of Ni, against 4% of the sites of most other elements.", "At Ca, La, Ni1 and Ni2, a coarser mesh of k-points may change the gradient by up to a quarter, or by 0.04 × 10²¹ V/m² where it is small.", "Where the asymmetry is near 1, Vzz's sign and axis say little.", "The remaining notes are on the crystal's structure and ground state.", "The magnetic order is undecided, since the lowest states are too close to rank with confidence. DFT often gives a metal weak moments that the real one lacks, so this one's may not be real."]}, "run_times": {"this_property": ["Our DFT code, r²SCAN single point with electric field gradients (12 atoms, 1,323 k-points, spin-polarised): 2.5 min on 16 vCPUs (Intel Xeon).", "Our DFT code, r²SCAN single point with electric field gradients on a coarser k-mesh as a check (12 atoms, 500 k-points, spin-polarised): 91 s on 4 vCPUs (Intel Xeon).", "Our DFT code, r²SCAN single point (12 atoms, 512 k-points, spin-polarised): 22 s on 16 vCPUs (AMD EPYC).", "Together these used 52 vCPU-minutes."]}}